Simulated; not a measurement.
{"formula": "SrHfO3", "space_group": "Pnma", "property": "point defect", "of": {"defect": "Ce on Sr's site"}, "method": {"name": "r²SCAN supercell at one k-point, searched from several starting structures in PBEsol, corrected for its size, and set against HSE06's band edges", "program": "VASP 6.6.1, with our DFT code for the band edges and the permittivity, and pydefect 0.10.1 for the correction", "known_error": "Levels of a 4f shell weren't checked against measurement, but in r²SCAN Eu's lay 1.1 and 2.9 eV nearer the valence band, in two crystals, than an empirical model of spectra puts them; formation energies were 0.5 eV off for Schottky and Frenkel pairs, nearly all in halides, and a like calculation of neutral oxygen vacancies was 0.8 eV off."}, "notes": ["Charges from +2 to 0 were calculated, in a supercell of 80 atoms whose images lie 11.5 Å apart. There, at one mean-value k-point, away from Γ, VASP relaxed 17 defect structures with PBEsol, and then, with r²SCAN, the best at each charge that the defect held. A relaxation stops, often at its first step in the second functional, once it is predicted to gain under 4 meV more in the first or 8 meV in the second, and that gain is counted. One that runs out of steps may have up to 50 meV left. The size correction (after Kumagai and Oba) uses a static permittivity of 27 to 31 by axis.", "Where Ce has a partly filled d or f shell, its levels are less sure, since r²SCAN misplaces such a shell. Spin–orbit coupling is left out, though it is strong in the f shell of Ce. No run was made at a negative charge, since the search stops where PBEsol shows no level of the defect's own for more electrons, so such a state isn't ruled out.", "Each charge's spin was chosen at a k-point that splits degenerate levels, and in PBEsol unless another came close there, so a higher one may be the true one. Only the nearest neighbours are listed, so longer bonds may be left out. HSE06 often makes so wide a gap too narrow, by a few tenths of an eV or, in the widest, by over 2 eV, so levels may lie further from one edge or both than is given, and one just inside the true gap may be missed. The edges' error also passes into the formation energies of charged states, and of those with a shallow or localised carrier.", "The remaining notes are on the crystal's structure and ground state.", "The gap in r²SCAN is typically 20 to 30% too narrow, by our tests.", "With spin–orbit coupling a gap in r²SCAN is usually too narrow, so it needn't be nearer the real one than the gap without."], "caution": "Some of these results are doubtful; see the notes after them.", "values": {"host_band_gap_eV": 5.86, "stable_charges": [2, 1, 0], "further_charges_may_be_stable": true, "transition_levels": [{"charges": "+2/+1", "above_valence_band_eV": 2.33, "below_conduction_band_eV": 3.52}, {"charges": "+1/0", "above_valence_band_eV": 5.35, "below_conduction_band_eV": 0.51}], "formation_energy_with_fermi_level_at_valence_band_top_eV": {"+2": -6.84, "+1": -4.51, "0": 0.84}, "formation_energy_with_fermi_level_in_mid_gap_eV": -1.58, "growth_for_these_energies": {"favours_the_defect": "most", "chemical_potentials_from_elements_at_0_K_eV": {"Ce": -0.27, "Sr": -0.49}, "in_equilibrium_with": ["solid Ce₂O₃ from the Materials Project", "solid Hf₆O (structure by analogy)", "solid Ce₂Hf₂O₇ (structure by analogy)"]}, "unpaired_electrons": {"+2": 0, "+1": 1, "0": 2}, "capture_of_a_carrier": {"charge_before": 2, "captures": "electron", "zero_phonon_line_eV": 3.52, "relaxation_energy_eV": 0.86, "mean_phonon_energy_meV": 58, "huang_rhys_factor": 14.8, "classical_barrier_to_nonradiative_capture_eV": 2.05, "emission_peak_if_radiative_eV": 2.66, "emission_width_at_300_K_eV": 0.59}}, "structure": {"cell": {"a": 5.798, "b": 8.164, "c": 5.768}, "sites": [["Sr", "4c", 0.0264, 0.25, 0.4943], ["Hf", "4a", 0, 0, 0], ["O", "4c", 0.4849, 0.25, 0.5694], ["O", "8d", 0.2176, 0.5365, 0.7175]], "relaxed_in": "r²SCAN", "starting_structure": "a calculated one from the Materials Project"}, "ground_state": {"method": "r²SCAN", "program": "our DFT code", "energy_above_hull_meV_per_atom": 0, "magnetic_order": "none"}, "notes_on_the_results": {"notes": ["Aligned by the mean electrostatic potential, HSE06's valence-band top lies 0.72 eV below r²SCAN's, and its conduction-band bottom 0.36 eV above r²SCAN's, whose gap is 4.77 eV with the supercell's settings. These values leave out spin–orbit coupling, which narrows the ground state's gap by 0.11 eV. Unless it is said below, a deep level stays put while those edges move, so its depth changes by that edge's shift.", "With r²SCAN, VASP also ran the states that are stable or nearly so in a larger supercell, of 200 atoms whose images lie 15.3 Å apart, but at a charge of 0, a carrier that was held in the first cell didn't stay localised there. So they all keep the first cell's energies, of which that state's is less sure than usual.", "At a charge of +2, it has 8 O at 2.35 to 2.79 Å, where Sr had 8 O at 2.53 to 2.89 Å. At a charge of +1, with one unpaired electron and 98% of the atoms' spin on one Ce, it has 8 O at 2.44 to 2.80 Å, where Sr had 8 O at 2.53 to 2.89 Å. At a charge of 0, with two unpaired electrons and 74% of the atoms' spin on one Ce, it has 8 O at 2.56 to 2.81 Å, where Sr had 8 O at 2.53 to 2.89 Å.", "At a charge of +2 the defect can capture an electron from the conduction-band bottom, which frees 3.52 eV. The atoms then move, by 1.9 amu^½ Å in mass-weighted distance, and give 0.86 eV to phonons, so the emission peaks at 2.66 eV. Of that relaxation, 0.37 eV is the correction for the cell's size, mostly for the ions' polarisation beyond it. The motion and its forces are only those within the cell. By the forces that set off that motion, the phonons' mean energy is 58 meV, and so the Huang–Rhys factor is 15. That makes the band 0.53 eV wide at half its height in the cold, and 0.59 eV at 300 K. The two states' parabolas cross 2.1 eV up, which is the classical barrier to capture without light. Any error in HSE06's gap passes into these energies. Stiff modes rule the phonons' mean energy, so the Huang–Rhys factor is a lower bound. This isn't the light of a transition within Ce's own d or f shells, which wasn't calculated. In our tests in GaN, this method's emission peaks were 0.15 to 0.9 eV too low.", "O₂ is taken as no richer than at 1000 K and 1 bar, and all else is at 0 K. With the Fermi level less than 4.51 eV above the valence-band top its energy is below zero, so it would form until it had pushed the Fermi level back."]}, "run_times": {"this_property": ["Our DFT code, r²SCAN single point (20 atoms, 36 k-points): 7 s on 4 vCPUs (AMD EPYC 9R45).", "Our DFT code, HSE06 single point with band energies (20 atoms, 24 k-points, bands at 5 k-points): 2.0 min on 16 vCPUs (AMD EPYC).", "Our DFT code, r²SCAN single point with band energies (20 atoms, 64 k-points, bands at 4 k-points): 17 s on 4 vCPUs (AMD EPYC).", "Our DFT code, r²SCAN DFPT Γ-point phonons, permittivity and Born charges with their ground state (20 atoms, 36 k-points, further k-points of its own for the field's response): 66 s on 16 vCPUs (AMD EPYC).", "pydefect, finite-size charge corrections, 12 runs: 1 to 3 s each on 4 vCPUs, summing to 28 s.", "Its runs, timed or not, include those on the perfect crystal, and any on an element, but not those behind its hull of competing phases."]}}